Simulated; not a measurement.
{"formula": "CrAsSe4", "space_group": "C2/m", "property": "band gap", "method": {"name": "HSE06, without phonons or spin–orbit coupling", "program": "dft", "known_error": "In our tests HSE06 left no gap in two magnets that are measured to have one of about 1 eV or more."}, "notes": ["The calculation keeps the crystal's symmetry, so it could miss a gap that needs orbitals or charges to order, or atoms to pair.", "The remaining notes are on the crystal's structure and ground state.", "Without a U, r²SCAN+rVV10 can turn an insulating sulfide or selenide with moments into a metal, as r²SCAN did GaV₄S₈ in our tests, though most such metals had no gap in HSE06 either.", "r²SCAN+rVV10 can give a metal moments that are too large, or that the real one lacks, and can choose the wrong order."], "caution": "The crystal's structure or ground state is in some doubt; see the notes after the results.", "structure": {"cell": {"a": 13.144, "b": 3.542, "c": 6.365, "beta": 117.61}, "sites": [["Cr", "2a", 0, 0, 0], ["As", "2d", 0, 0.5, 0.5], ["Se", "4i", 0.1265, 0, 0.8033], ["Se", "4i", 0.3791, 0, 0.7179]], "relaxed_in": "r²SCAN+rVV10", "starting_structure": "a calculated one from the Alexandria database"}, "values": {"band_gap_eV": 0.0}, "ground_state": {"method": "r²SCAN+rVV10", "program": "dft", "energy_above_hull_meV_per_atom": 56, "band_gap_eV": 0.0, "magnetic_order": "ferromagnetic", "kind_of_order_is_decided_in_this_method": false}, "notes_on_the_results": {"notes": ["Neither spin has a gap at the Fermi level in HSE06.", "The remaining notes are on the crystal's structure and ground state.", "The magnetic order is undecided, since the lowest states are too close to rank with confidence."]}, "run_times": {"this_property": ["HSE06 single point with band energies, 2 runs (6 atoms, 135 k-points, bands at 9 k-points, spin-polarised): 4.9 to 5.0 min each on 16 vCPUs (AMD EPYC).", "PBEsol+U single point, 6 runs (6 atoms, 30 k-points, spin-polarised): 8 to 12 s each on 4 vCPUs (AMD EPYC), summing to 59 s.", "PBEsol+U search for the lowest filling of the orbitals (6 atoms, 30 k-points, spin-polarised, light settings): 5 s on 4 vCPUs (AMD EPYC).", "Together these used 2.7 vCPU-hours."]}}